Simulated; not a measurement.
{"material": "amorphous SiO₂/largely crystalline HfO₂ with an oxide layer of 75% Ti and 25% Eu", "family": "dipole layers between amorphous silica and largely crystalline hafnia", "design": {"dopant": "Eu", "codopant": "Ti", "share": 75}, "added_cations_1e14_per_cm2": {"Eu": 1.81, "Ti": 5.44}, "method": "Learned potentials made this structure. NEP89 quenched the two films, and PET-MAD relaxed them, and then, with every mass set to 25 u, melted the middle of the stack at 5000 K, held it at 3200 K for 4.5 ps, cooled it to 1400 K in 9 ps and then to 100 K, and relaxed it. r²SCAN in VASP at 420 eV (PAW, Γ point, dipole correction) then relaxed it for up to 12 steps, towards 0.12 eV/Å. Atoms tagged 0 stayed where the potentials put them, and those tagged 2 moved as one body. A threshold shift is the vacuum step of a blank, which is the same stack with a layer of HfO₂, less this stack's. The learned potential is poor for open 4f shells, so it melted Y in place of Eu, and only the DFT relaxation tells the two apart. There Eu is trivalent, with its 4f electrons held in the core, so their levels are left out of the gap. Our DFT code has no PAW file of Eu, Gd or Yb with 4f in the core, so VASP calculated these cells. The undoped ones are our DFT code's.", "check_against_measurements": "This method missed its check: for six elements, differences between mean shifts were 0.32 V off, where 0.25 was allowed and predicting no change gives 0.44. That supports a large change's direction, and not its size. The other quantities are unchecked. No measured shift was compared for Eu. Measured with Ti alone, in other stacks: about +0.25 V for 1 nm of its oxide (Maeng et al., Applied Physics Letters 96, 082905, 2010).", "limits": "There is no silicon channel, gate metal or fixed charge, and the layer was put at the interface by hand. The potentials have no explicit long-range electrostatics. PET-MAD's energies favour large dipoles more than r²SCAN's do, so it probably exaggerates differences between layers. The slab's free faces can set its gap. The melt's height is fixed by an assumed volume for each oxide, which the added thickness mostly repeats.", "note": "This is one small glass. Its step scatters from glass to glass by 0.6 to 1.2 V, depending on the layer, so only the mean of many is a prediction. A state's shares are of its weight inside VASP's PAW spheres, and another division would give other shares.", "zero_of_the_shifts": "The blank only adds HfO₂ to HfO₂, which should shift nothing, yet its vacuum step lies 0.26 ± 0.05 V from that of the stack with no layer, for an unknown cause. So the zero of these shifts is unsure by about that much, and those from the blank were mostly more negative than the measured ones. This layer's mean shift is negative from the blank and positive from the stack with no layer, so the calculation doesn't show which way it moves a threshold.", "threshold_shift_of_all_cells_V": {"mean": -0.197, "standard_error": 0.057, "cells": 125, "mean_from_the_stack_with_no_layer": 0.061}, "r2SCAN": {"vacuum_step_hafnia_less_silica_eV": -0.875, "slab_gap_eV": 2.902, "highest_filled_state_shares": {"O": 0.94, "Si": 0.0, "Hf": 0.05, "Ti": 0.0, "Eu": 0.0}, "lowest_empty_state_shares": {"O": 0.1, "Si": 0.0, "Hf": 0.02, "Ti": 0.87, "Eu": 0.01}, "threshold_shift_V": -0.814, "largest_force_left_eV_per_angstrom": 0.095, "dopants": {"Eu": {"effective_coordination_number": 4.1, "oxygen_bond_angstrom": 2.206, "share_of_its_oxygens_on_Si": 0.38, "share_of_its_oxygens_on_Hf": 0.38}, "Ti": {"effective_coordination_number": 4.93, "oxygen_bond_angstrom": 1.911, "share_of_its_oxygens_on_Si": 0.16, "share_of_its_oxygens_on_Hf": 0.68}}, "Si_O_Si_bridges": 44, "oxygens_on_one_Si": 8, "O_O_bonds": 0}, "structure_from_the_learned_potentials": {"cell_angstrom": [10.5, 10.5, 29.0], "elements": "O O O O O O O O O Si O O Si Si O Si Si Si O O O O O O O Si O O O O O Si O O O O O O O O O O Si Si Si O Si O O O Si O O O Si Si O O Si Si Si O Si O Si Si O O Si O Si Si O Hf O O O O O O O Hf Hf O O O Hf Hf O Hf O O O Hf Hf O Hf O O O Hf O O O O O O Hf O O O O Hf O O Hf O Hf Hf O O O O Hf O Hf O O O O O Hf O Hf Hf O Hf Hf O Hf O Hf O O O O O Ti Ti O O Eu O O O O O Ti Ti Eu O Ti Ti O O O O", "tags": "10010001001010111010110111011000110111100011001000000010111011111011000022212112122111212112221111111212121121222111112212211211122222122122212211111111111111111111111", "positions_angstrom": [[2.544, 4.199, 12.311], [7.977, 2.748, 6.883], [0.426, 9.484, 7.466], [2.722, 9.534, 12.392], [2.584, 2.646, 5.756], [4.185, 0.449, 6.217], [9.515, 9.741, 5.279], [1.754, 5.665, 9.981], [2.039, 4.202, 7.782], [7.746, 1.691, 8.079], [10.455, 9.412, 12.133], [6.371, 1.012, 7.622], [2.529, 1.193, 9.489], [0.568, 9.525, 5.839], [5.935, 6.359, 10.67], [5.311, 5.124, 9.739], [1.791, 6.664, 11.26], [9.56, 9.828, 8.253], [6.361, 10.296, 10.273], [1.297, 8.131, 5.342], [8.436, 6.017, 10.266], [4.031, 0.64, 9.653], [8.597, 4.931, 5.642], [0.785, 6.26, 12.448], [7.554, 2.083, 9.646], [3.381, 3.221, 11.356], [0.085, 3.268, 6.254], [7.255, 5.728, 12.829], [7.224, 3.292, 14.064], [8.351, 9.051, 7.498], [9.152, 0.88, 8.083], [5.559, 10.349, 6.875], [7.899, 0.835, 14.106], [1.476, 8.108, 10.566], [2.138, 6.81, 7.517], [1.486, 0.252, 10.335], [9.504, 9.198, 9.73], [6.508, 1.882, 12.022], [2.491, 2.685, 10.093], [9.245, 4.48, 8.226], [2.243, 1.184, 7.908], [7.773, 6.522, 7.593], [7.391, 6.547, 11.42], [3.959, 8.365, 12.05], [9.147, 3.828, 6.717], [1.614, 5.299, 5.459], [6.687, 1.811, 13.636], [8.038, 7.598, 5.256], [1.598, 0.23, 5.506], [6.657, 4.666, 8.852], [1.607, 3.85, 6.264], [4.051, 5.562, 8.776], [10.165, 6.702, 6.622], [6.602, 9.758, 5.735], [7.19, 1.053, 10.836], [1.216, 6.734, 6.182], [3.585, 1.88, 12.279], [3.175, 2.21, 15.061], [4.965, 9.834, 9.618], [2.69, 1.112, 6.339], [6.75, 4.886, 14.173], [3.249, 6.91, 11.986], [9.069, 9.282, 11.278], [4.327, 8.674, 10.496], [1.398, 9.5, 11.366], [8.066, 5.465, 8.773], [4.72, 3.953, 10.734], [8.449, 0.27, 11.509], [8.619, 6.443, 6.22], [5.19, 9.317, 8.107], [2.451, 5.576, 8.53], [8.099, 9.102, 5.886], [5.555, 3.964, 21.927], [4.085, 7.465, 23.314], [2.79, 2.218, 23.689], [4.224, 5.721, 19.91], [5.232, 9.214, 23.74], [9.392, 5.843, 19.702], [2.086, 0.942, 17.826], [8.085, 3.966, 21.737], [1.217, 0.763, 14.073], [6.672, 5.714, 22.217], [1.421, 2.218, 22.214], [10.117, 0.287, 18.508], [1.688, 5.663, 20.074], [9.646, 3.923, 18.087], [1.422, 9.216, 22.212], [0.372, 5.675, 18.195], [10.483, 2.214, 23.741], [3.908, 3.962, 15.731], [7.386, 5.556, 15.483], [2.791, 9.219, 23.686], [2.789, 5.721, 23.688], [4.085, 0.464, 23.317], [8.322, 3.988, 19.634], [0.696, 9.4, 16.652], [2.996, 4.063, 19.569], [1.581, 7.443, 18.262], [4.572, 0.397, 17.952], [4.228, 2.331, 19.603], [5.744, 9.17, 18.345], [2.835, 7.466, 21.729], [10.268, 5.953, 16.328], [5.23, 5.714, 23.739], [4.201, 9.288, 19.773], [8.04, 5.717, 23.693], [6.939, 9.053, 20.012], [5.861, 2.166, 18.418], [0.305, 3.967, 21.927], [9.434, 8.998, 20.02], [0.306, 7.467, 21.926], [10.484, 9.216, 23.74], [9.336, 7.466, 23.319], [6.98, 2.238, 20.14], [1.655, 3.991, 18.063], [5.67, 5.773, 18.502], [8.43, 8.285, 14.994], [0.372, 2.284, 18.362], [4.084, 3.964, 23.317], [8.085, 0.466, 21.735], [7.091, 0.49, 18.25], [8.041, 2.218, 23.694], [8.087, 7.465, 21.735], [8.477, 0.402, 19.705], [9.439, 2.23, 19.867], [6.673, 2.216, 22.219], [7.123, 7.308, 17.974], [6.815, 4.0, 18.246], [4.562, 7.479, 18.09], [2.835, 0.467, 21.731], [5.557, 0.466, 21.927], [9.338, 0.465, 23.318], [0.306, 0.466, 21.923], [1.42, 5.718, 22.213], [3.068, 7.5, 19.599], [5.232, 2.215, 23.744], [6.673, 9.216, 22.217], [3.086, 0.54, 19.562], [5.559, 7.465, 21.926], [9.335, 3.966, 23.321], [8.041, 9.219, 23.692], [8.576, 6.932, 16.305], [2.833, 3.966, 21.733], [10.482, 5.716, 23.742], [9.541, 7.675, 18.067], [1.668, 9.342, 19.954], [5.158, 8.536, 13.055], [8.345, 7.465, 19.667], [0.311, 9.005, 18.541], [5.866, 9.614, 16.194], [0.159, 1.739, 16.323], [9.844, 1.91, 14.373], [5.395, 0.93, 14.165], [1.7, 2.218, 20.054], [4.251, 4.466, 17.685], [3.23, 10.245, 15.361], [10.495, 3.72, 13.625], [1.484, 0.346, 16.144], [3.003, 0.949, 13.746], [6.806, 9.314, 14.2], [7.994, 8.099, 11.745], [1.344, 4.838, 13.532], [4.759, 0.584, 16.02], [5.157, 4.757, 14.43], [2.33, 4.918, 15.074], [5.377, 2.331, 16.421], [6.937, 5.8, 20.109]]}, "structure_after_r2SCAN": {"cell_angstrom": [10.5, 10.5, 29.0], "elements": "O O O O O O O O O Si O O Si Si O Si Si Si O O O O O O O Si O O O O O Si O O O O O O O O O O Si Si Si O Si O O O Si O O O Si Si O O Si Si Si O Si O Si Si O O Si O Si Si O Hf O O O O O O O Hf Hf O O O Hf Hf O Hf O O O Hf Hf O Hf O O O Hf O O O O O O Hf O O O O Hf O O Hf O Hf Hf O O O O Hf O Hf O O O O O Hf O Hf Hf O Hf Hf O Hf O Hf O O O O O Ti Ti O O Eu O O O O O Ti Ti Eu O Ti Ti O O O O", "tags": "10010001001010111010110111011000110111100011001000000010111011111011000022212112122111212112221111111212121121222111112212211211122222122122212211111111111111111111111", "positions_angstrom": [[2.516, 4.253, 12.285], [7.977, 2.748, 6.883], [0.426, 9.484, 7.466], [2.784, 9.578, 12.37], [2.584, 2.646, 5.756], [4.185, 0.449, 6.217], [9.515, 9.741, 5.279], [1.753, 5.713, 9.975], [2.039, 4.202, 7.782], [7.746, 1.691, 8.079], [10.505, 9.47, 12.127], [6.371, 1.012, 7.622], [2.559, 1.25, 9.483], [0.568, 9.525, 5.839], [5.976, 6.425, 10.628], [5.328, 5.177, 9.731], [1.813, 6.743, 11.227], [9.56, 9.828, 8.253], [6.378, 10.362, 10.272], [1.297, 8.131, 5.342], [8.468, 6.045, 10.243], [4.051, 0.669, 9.635], [8.597, 4.931, 5.642], [0.794, 6.4, 12.42], [7.589, 2.127, 9.629], [3.399, 3.317, 11.331], [0.085, 3.268, 6.254], [7.323, 5.807, 12.79], [7.344, 3.408, 14.034], [8.351, 9.051, 7.498], [9.152, 0.88, 8.083], [5.559, 10.349, 6.875], [7.98, 0.95, 14.084], [1.531, 8.193, 10.527], [2.138, 6.81, 7.517], [1.514, 0.348, 10.367], [9.536, 9.209, 9.728], [6.614, 2.004, 11.994], [2.547, 2.759, 10.05], [9.245, 4.48, 8.226], [2.243, 1.184, 7.908], [7.773, 6.522, 7.593], [7.429, 6.604, 11.383], [4.0, 8.397, 12.049], [9.147, 3.828, 6.717], [1.614, 5.299, 5.459], [6.786, 1.936, 13.606], [8.038, 7.598, 5.256], [1.598, 0.23, 5.506], [6.657, 4.666, 8.852], [1.607, 3.85, 6.264], [4.051, 5.562, 8.776], [10.165, 6.702, 6.622], [6.602, 9.758, 5.735], [7.229, 1.109, 10.826], [1.216, 6.734, 6.182], [3.707, 1.974, 12.2], [3.305, 2.321, 15.009], [4.989, 9.868, 9.614], [2.69, 1.112, 6.339], [6.873, 4.996, 14.16], [3.271, 6.949, 11.963], [9.122, 9.324, 11.272], [4.385, 8.704, 10.501], [1.452, 9.568, 11.364], [8.066, 5.465, 8.773], [4.748, 4.05, 10.763], [8.475, 0.3, 11.504], [8.619, 6.443, 6.22], [5.19, 9.317, 8.107], [2.451, 5.576, 8.53], [8.099, 9.102, 5.886], [5.888, 4.136, 21.735], [4.419, 7.636, 23.122], [3.123, 2.389, 23.497], [4.551, 5.886, 19.753], [5.565, 9.386, 23.548], [9.72, 5.989, 19.536], [2.384, 1.073, 17.669], [8.418, 4.137, 21.545], [1.377, 0.872, 13.965], [7.005, 5.886, 22.026], [1.754, 2.389, 22.022], [10.436, 0.458, 18.387], [2.013, 5.819, 19.879], [9.971, 4.094, 17.943], [1.756, 9.388, 22.02], [0.686, 5.826, 18.008], [10.817, 2.386, 23.549], [4.017, 4.087, 15.684], [7.549, 5.71, 15.431], [3.124, 9.391, 23.495], [3.122, 5.892, 23.496], [4.419, 0.636, 23.125], [8.628, 4.147, 19.458], [0.897, 9.51, 16.502], [3.318, 4.235, 19.397], [1.889, 7.599, 18.106], [4.881, 0.558, 17.878], [4.532, 2.511, 19.42], [6.037, 9.328, 18.211], [3.169, 7.638, 21.538], [10.534, 6.081, 16.151], [5.564, 5.885, 23.548], [4.509, 9.437, 19.625], [8.373, 5.889, 23.501], [7.269, 9.25, 19.832], [6.167, 2.321, 18.257], [0.638, 4.138, 21.736], [9.752, 9.15, 19.842], [0.64, 7.638, 21.735], [10.817, 9.388, 23.548], [9.67, 7.637, 23.128], [7.292, 2.393, 19.957], [1.984, 4.132, 17.87], [5.976, 5.935, 18.333], [8.686, 8.397, 14.866], [0.677, 2.448, 18.226], [4.418, 4.135, 23.126], [8.419, 0.638, 21.543], [7.406, 0.666, 18.053], [8.375, 2.39, 23.502], [8.42, 7.636, 21.543], [8.779, 0.562, 19.523], [9.734, 2.398, 19.69], [7.006, 2.388, 22.028], [7.422, 7.47, 17.813], [7.11, 4.152, 18.084], [4.873, 7.64, 17.945], [3.168, 0.638, 21.539], [5.891, 0.638, 21.736], [9.671, 0.636, 23.126], [0.64, 0.638, 21.732], [1.754, 5.889, 22.022], [3.389, 7.656, 19.427], [5.565, 2.387, 23.552], [7.007, 9.387, 22.025], [3.393, 0.704, 19.412], [5.893, 7.637, 21.734], [9.669, 4.137, 23.129], [8.374, 9.39, 23.5], [8.845, 7.054, 16.171], [3.166, 4.138, 21.541], [10.816, 5.888, 23.55], [9.842, 7.794, 17.896], [1.994, 9.509, 19.787], [5.198, 8.55, 13.054], [8.655, 7.599, 19.491], [0.615, 9.151, 18.398], [6.048, 9.748, 16.092], [0.387, 1.9, 16.224], [9.969, 2.021, 14.276], [5.474, 1.045, 14.067], [2.019, 2.383, 19.878], [4.535, 4.654, 17.554], [3.401, 10.34, 15.267], [10.518, 3.96, 13.687], [1.678, 0.482, 16.024], [3.179, 1.052, 13.679], [6.964, 9.362, 14.077], [8.03, 8.153, 11.72], [1.405, 5.023, 13.547], [4.911, 0.713, 15.95], [5.282, 4.869, 14.412], [2.495, 5.094, 15.02], [5.551, 2.474, 16.294], [7.26, 5.969, 19.921]]}, "run_times": ["melt and quench of 2 cells with the learned potential PET-MAD, 64 runs (167 atoms): 2,162 to 5,588 s each on 4 vCPUs (AMD EPYC, Intel Xeon).", "r²SCAN relaxation in VASP, 128 runs (167 atoms): 905 to 18,581 s each on 16 vCPUs (AMD EPYC, Intel Xeon).", "HSE06 single point in VASP, 4 runs (167 atoms): 1,545 to 2,309 s each on 16 vCPUs (AMD EPYC)."]}